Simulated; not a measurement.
{"formula": "Rb2AmCl5", "space_group": "Pnma", "property": "relaxed structure and formation energy", "method": {"name": "r²SCAN+rVV10", "program": "dft", "known_error": "On compounds of Pa to Cm in our tests, with or without rVV10, it missed over 50 measured formation enthalpies by 0.07 to 0.08 eV per atom and 147 volumes by 2.2% on average."}, "notes": ["DFT took every step of the relaxation. No distortion of lower symmetry was looked for, except any that an order of spins or orbitals brings, so the crystal may be unstable against one.", "The values with spin–orbit coupling rest on a further run, with no atom moved and the spins started along c. All the others leave it out. With Pa to Cm we haven't tested the coupling's effect on the formation energy against measurement, and it can differ much between functionals and between programs.", "The hull is built from a list of measured and predicted phases of these elements, in the same method. Most of those were relaxed by a learned potential and then loosely by DFT, which in a few left the potential's cell as it was.", "In our tests the cohesive energies of Th to Cm missed by up to 1 eV per atom.", "The density takes Am's mass number as 243.", "A label such as Cl1 counts that element's sites, in the structure's order.", "The formation energy is relative to bcc Rb, double hcp Am (antiferromagnetic in r²SCAN+rVV10, unlike the real metal) and Cl₂ molecules.", "Our list of phases has no other structure of this formula, so none was compared.", "Nearly all the compounds of Am from which the hull is built are copies of like elements' compounds, so a missing competing phase is likelier than usual.", "A partly filled 5f shell has several states in r²SCAN, and a calculation can end in one that is up to 0.1 eV per atom above the lowest, with another gap and another ranking of the magnetic orders. In our tests against measurement, r²SCAN bound trivalent americium too weakly, by about 0.8 eV for each Am atom, and tetravalent by 0.4. So it can make americium divalent where it really isn't.", "The moments on americium are the spins alone, without the orbital moment. In trivalent americium, the usual kind, the orbital moment cancels the spin, so americium may really have no moment.", "Americium has no stable isotope, so this crystal is radioactive.", "With spin–orbit coupling a gap in r²SCAN+rVV10 is usually too narrow, so it needn't be nearer the real one than the gap without.", "r²SCAN+rVV10 can choose the wrong magnetic order, or give one to a crystal that really has none."], "caution": "Some of these results are doubtful; see the notes after them.", "values": {"formation_energy_eV_per_atom": -2.418, "energy_above_hull_meV_per_atom": 0, "cohesive_energy_eV_per_atom": 3.77, "band_gap_eV": 0.66, "gap_is_direct": true, "least_direct_gap_eV": 0.66, "density_g_per_cm3": 4.25, "volume_Å3_per_atom": 28.88, "magnetic_order": "ferromagnetic", "kind_of_order_is_decided_in_this_method": false, "net_moment_μB_per_formula_unit": 6.0, "formation_energy_with_spin_orbit_eV_per_atom": -2.432, "band_gap_with_spin_orbit_eV": 0.46, "dimensions_of_bonding": 3, "is_polar": false, "nearest_neighbours_Å": {"Am–Cl": 2.72, "Rb–Cl": 3.23}, "neighbours": {"Rb": "9 Cl at 3.23 to 3.84 Å", "Am": "7 Cl at 2.72 to 2.86 Å", "Cl1": "1 Am at 2.78 Å and 4 Rb (2 at 3.23 and 2 at 3.25 Å)", "Cl2": "1 Am at 2.72 Å and 4 Rb (2 at 3.32 and 2 at 3.38 Å)", "Cl3": "1 Am at 2.73 Å and 4 Rb (2 at 3.23 and 2 at 3.26 Å)", "Cl4": "2 Am at 2.82 and 2.86 Å (107° apart) and 3 Rb (1 at 3.43, 1 at 3.44 and 1 at 3.84 Å)"}, "lowest_mixture_of_other_formulas": [{"formula": "Rb3AmCl6", "space_group": "C2/c", "share_of_atoms": 0.75, "formation_energy_eV_per_atom": -2.373, "structure_is_by_analogy": true}, {"formula": "RbAm2Cl7", "space_group": "Pnma", "share_of_atoms": 0.25, "formation_energy_eV_per_atom": -2.405, "structure_is_by_analogy": true}], "energy_above_that_mixture_meV_per_atom": -38}, "structure": {"cell": {"a": 12.929, "b": 8.905, "c": 8.026}, "sites": [["Rb", "8d", 0.1692, 0.008, 0.0628], ["Am", "4c", 0.0033, 0.25, 0.5668], ["Cl", "4c", 0.0082, 0.25, 0.9131], ["Cl", "4c", 0.1815, 0.25, 0.3859], ["Cl", "4c", 0.2991, 0.25, 0.8471], ["Cl", "8d", 0.074, 0.5406, 0.666]], "relaxed_in": "r²SCAN+rVV10", "before_relaxation": {"source": "a guess, made by putting other elements into another crystal's structure, with its cell estimated from like compounds, by learned potentials and a fit to DFT's volumes", "space_group": "Pnma", "cell": {"a": 13.134, "b": 8.888, "c": 8.217}, "sites": [["Rb", "8d", 0.1708, 0.0057, 0.0619], ["Am", "4c", 0.0043, 0.25, 0.5698], ["Cl", "4c", 0.0133, 0.25, 0.8999], ["Cl", "4c", 0.1759, 0.25, 0.3901], ["Cl", "4c", 0.3057, 0.25, 0.8521], ["Cl", "8d", 0.0679, 0.5422, 0.6604]]}}, "notes_on_the_results": {"notes": ["Through its 7 Cl, Am shares edges with 2 Am. That count leaves out Rb.", "The relaxed crystal is itself among the listed phases, one built by analogy with a form of Rb₂SmCl₅.", "The magnetic order is undecided, since the lowest states are too close to rank with confidence.", "The band gap is direct, at Γ. Both edges of the gap belong to the majority spin. r²SCAN puts the filled 5f levels of americium too high and the empty ones too low, so the real gap may be much wider than r²SCAN's, as it was by 1.5 to 2 eV in our tests of three dioxides.", "Spin–orbit coupling changes the gap by at most a third, and on average narrows the direct gaps by under a third of the least one, so the bands are taken not to be inverted by it. Its band edges weren't searched for again with spin–orbit coupling, so its gap with that may be too wide."]}, "run_times": {"relaxation_and_ground_state": ["r²SCAN+rVV10 single point, 17 runs (spin-polarised): from 59 s (32 atoms, 18 k-points, light settings) to 12 min (64 atoms, 32 k-points) on 16 vCPUs (Intel Xeon), summing to 46 min.", "r²SCAN+rVV10 relaxation (32 atoms, 24 k-points, spin-polarised, 6 steps): 8.9 min on 16 vCPUs (Intel Xeon).", "r²SCAN+rVV10 single point with band energies, 3 runs (32 atoms, spin-polarised): from 3.1 min (18 k-points, bands at 19 k-points) to 6.5 min (64 k-points, bands at 59 k-points) on 16 vCPUs (Intel Xeon), summing to 14 min.", "r²SCAN+rVV10+SOC single point with band energies (32 atoms, 18 k-points, bands at 19 k-points): 22 min on 16 vCPUs (Intel Xeon).", "Together these used 24 vCPU-hours."]}}